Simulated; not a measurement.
{"formula": "Ta4MoC4", "space_group": "I4/m", "property": "electric field gradients and quadrupole couplings", "method": {"name": "r²SCAN", "program": "dft", "known_error": "In our tests on 74 crystals, 83 quadrupole couplings of various elements lay typically 10% from the measured ones, and within 25% four times in five, though small ones can be far off."}, "notes": ["The gradients are for atoms at rest. Vzz is the tensor's principal value of largest size. A coupling is the size of eQVzz/h, for the isotope's tabulated quadrupole moment Q (Stone, IAEA, INDC(NDS)-0833, 2021).", "Spin–orbit coupling is left out, which can move the gradients at and beside Ta. In our tests it moved some heavy elements' by next to nothing, and Bi's in Bi₂Se₃ by over half."], "caution": "Some of these results are doubtful; see the notes after them.", "structure": {"cell": {"a": 6.94, "c": 4.446}, "sites": [["Ta", "8h", 0.1938, 0.3929, 0], ["Mo", "2a", 0, 0, 0], ["C", "8h", 0.0986, 0.6996, 0]], "relaxed_in": "r²SCAN", "starting_structure": "a calculated one from the Alexandria database"}, "values": {"sites": {"Ta": {"Vzz_1e21_V_per_m2": 12.9, "asymmetry": 0.31, "isotope": "181Ta", "quadrupole_coupling_size_MHz": 987, "highest_NQR_line_MHz": 209}, "Mo": {"Vzz_1e21_V_per_m2": 3.76, "asymmetry": 0.0, "Vzz_axis": "along c", "isotope": "95Mo", "quadrupole_coupling_size_MHz": 2.0, "highest_NQR_line_MHz": 0.6}, "C": {"Vzz_1e21_V_per_m2": -0.39, "asymmetry": 0.38}}}, "ground_state": {"method": "r²SCAN", "program": "dft", "energy_above_hull_meV_per_atom": 0, "magnetic_order": "none"}, "notes_on_the_results": {"notes": ["By Löwdin's projections, Mo's d orbitals hold 5.20 electrons, and dxy + dx²−y² − (dxz + dyz)/2 − dz² is −0.53, with z along the axis of Vzz. These counts move charge from anions to cations, so they compare only between sites with like neighbours, and to about 0.03 electron. A positive imbalance makes Vzz more positive, but uneven p orbitals, which aren't counted, often outweigh it.", "At Ta and C, a coarser mesh of k-points may change the gradient by up to a quarter, or by 0.04 × 10²¹ V/m² where it is small."]}, "run_times": {"this_property": ["r²SCAN single point with electric field gradients, 2 runs (9 atoms): 11 s (2,048 k-points) and 14 s (4,000 k-points) on 16 vCPUs (AMD EPYC).", "r²SCAN single point (9 atoms, 864 k-points): 16 s on 4 vCPUs (AMD EPYC).", "Together these used 7.7 vCPU-minutes."]}}